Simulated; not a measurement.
{"formula": "K2Cu(C2O4)2·4H2O", "space_group": "P2_1/c", "property": "electric field gradients and quadrupole couplings", "method": {"name": "r²SCAN+U+rVV10 (U = 3 eV on Cu)", "program": "dft", "known_error": "In our tests on 74 crystals, none a known magnet or with a U, 83 quadrupole couplings lay typically 10% from the measured ones, but small ones can be far off, and in four salts with nearly degenerate d orbitals Fe's Mössbauer splittings were mostly 1.6 to 3 times too large."}, "notes": ["The gradients are for atoms at rest. Vzz is the tensor's principal value of largest size. A coupling is the size of eQVzz/h, for the isotope's tabulated quadrupole moment Q (Stone, IAEA, INDC(NDS)-0833, 2021). A site's number counts its element's sites in the structure's order.", "The gradients are those of the magnetic state, whose order, uneven filling of the orbitals or slight distortion can give a site a gradient or an asymmetry that the structure's symmetry forbids. Where it makes a site's atoms differ, the largest is given. An NQR line leaves out the hyperfine field of that order, which would split it.", "Our tests had no ²H. Where water or a CH₃, NH₃ or NH₄ group turns, a measured coupling is an average, and can be far smaller.", "The remaining notes are on the crystal's structure and ground state.", "In our tests on ten oxides and oxychlorides of divalent Cu, the gap in r²SCAN with a U missed measured ones by 0.4 eV on average, and was from 1.0 too narrow to 0.4 too wide.", "r²SCAN+U+rVV10 can choose the wrong magnetic order, or give one to a crystal that really has none."], "caution": "Some of these results are doubtful; see the notes after them.", "structure": {"cell": {"a": 3.608, "b": 14.604, "c": 11.073, "beta": 105.7}, "sites": [["K", "4e", 0.2568, 0.136, 0.5115], ["Cu", "2a", 0, 0, 0], ["H", "4e", 0.1754, 0.7126, 0.3378], ["H", "4e", 0.3544, 0.6815, 0.4722], ["H", "4e", 0.4692, 0.1292, 0.2588], ["H", "4e", 0.4725, 0.7324, 0.2007], ["C", "4e", 0.0534, 0.5226, 0.7474], ["C", "4e", 0.2244, 0.0973, 0.8245], ["O", "4e", 0.1362, 0.5193, 0.8625], ["O", "4e", 0.1785, 0.0323, 0.1765], ["O", "4e", 0.1887, 0.7288, 0.424], ["O", "4e", 0.3033, 0.0921, 0.9446], ["O", "4e", 0.359, 0.1543, 0.7664], ["O", "4e", 0.347, 0.6724, 0.1902]], "relaxed_in": "r²SCAN+U+rVV10 (U = 3 eV on Cu)", "starting_structure": "a calculated one from the Materials Project"}, "values": {"sites": {"K": {"Vzz_1e21_V_per_m2": -1.38, "asymmetry": 0.48, "isotope": "39K", "quadrupole_coupling_size_MHz": 2.01, "highest_NQR_line_MHz": 1.04}, "Cu": {"Vzz_1e21_V_per_m2": -9.98, "asymmetry": 0.37, "Vzz_axis": "at 90° to its shortest bond (to O)", "isotope": "63Cu", "quadrupole_coupling_size_MHz": 53.1, "highest_NQR_line_MHz": 27.1}, "H1": {"Vzz_1e21_V_per_m2": 3.87, "asymmetry": 0.11, "isotope": "2H", "quadrupole_coupling_size_MHz": 0.267, "highest_NQR_line_MHz": 0.208}, "H2": {"Vzz_1e21_V_per_m2": 3.76, "asymmetry": 0.13, "isotope": "2H", "quadrupole_coupling_size_MHz": 0.26, "highest_NQR_line_MHz": 0.203}, "H3": {"Vzz_1e21_V_per_m2": 3.62, "asymmetry": 0.1, "isotope": "2H", "quadrupole_coupling_size_MHz": 0.25, "highest_NQR_line_MHz": 0.194}, "H4": {"Vzz_1e21_V_per_m2": 3.53, "asymmetry": 0.1, "isotope": "2H", "quadrupole_coupling_size_MHz": 0.244, "highest_NQR_line_MHz": 0.189}, "C1": {"Vzz_1e21_V_per_m2": 3.67, "asymmetry": 0.43}, "C2": {"Vzz_1e21_V_per_m2": 3.78, "asymmetry": 0.46}, "O1": {"Vzz_1e21_V_per_m2": -14.1, "asymmetry": 0.19, "isotope": "17O", "quadrupole_coupling_size_MHz": 8.7, "highest_NQR_line_MHz": 2.59}, "O2": {"Vzz_1e21_V_per_m2": 9.57, "asymmetry": 0.64, "isotope": "17O", "quadrupole_coupling_size_MHz": 5.92, "highest_NQR_line_MHz": 1.66}, "O3": {"Vzz_1e21_V_per_m2": -14.4, "asymmetry": 0.8, "isotope": "17O", "quadrupole_coupling_size_MHz": 8.92, "highest_NQR_line_MHz": 2.44}, "O4": {"Vzz_1e21_V_per_m2": 9.35, "asymmetry": 0.77, "isotope": "17O", "quadrupole_coupling_size_MHz": 5.79, "highest_NQR_line_MHz": 1.59}, "O5": {"Vzz_1e21_V_per_m2": -13.8, "asymmetry": 0.22, "isotope": "17O", "quadrupole_coupling_size_MHz": 8.52, "highest_NQR_line_MHz": 2.53}, "O6": {"Vzz_1e21_V_per_m2": -12.7, "asymmetry": 0.93, "isotope": "17O", "quadrupole_coupling_size_MHz": 7.86, "highest_NQR_line_MHz": 2.1}}}, "ground_state": {"method": "r²SCAN+U+rVV10", "program": "dft", "energy_above_hull_meV_per_atom": 49, "magnetic_order": "ferromagnetic", "kind_of_order_is_decided_in_this_method": false}, "notes_on_the_results": {"notes": ["By Löwdin's projections, Cu's d orbitals hold 9.28 electrons, and dxy + dx²−y² − (dxz + dyz)/2 − dz² is −0.63, with z along the axis of Vzz. These counts move charge from anions to cations, so they compare only between sites with like neighbours, and to about 0.03 electron. A positive imbalance makes Vzz more positive, but uneven p orbitals, which aren't counted, often outweigh it.", "Where the asymmetry is near 1, Vzz's sign and axis say little.", "The remaining notes are on the crystal's structure and ground state.", "The lowest calculated mixture of competing phases rests on the fitted energy of Cu, with which that metal's compounds are usually off by 0.1 eV for each of its atoms, and seldom by over 0.3. Alloys and other metal-rich compounds of Cu are left out in r²SCAN+U+rVV10, and one of them might lower the mixture.", "The magnetic order is undecided, since the lowest states are too close to rank with confidence.", "The electrons with a U may settle in several states, and this is the lowest that a search found in this cell."]}, "run_times": {"this_property": ["r²SCAN+U+rVV10 single point with electric field gradients (54 atoms, 72 k-points, spin-polarised): 75 s on 16 vCPUs (AMD EPYC).", "r²SCAN+U+rVV10 single point (54 atoms, 72 k-points, spin-polarised): 92 s on 16 vCPUs (AMD EPYC).", "Together these used 45 vCPU-minutes."]}}